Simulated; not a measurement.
{"formula": "Ba2GaTiS5", "space_group": "Cmc2_1", "property": "magnetic ordering temperature, exchange couplings and magnons", "method": {"name": "r²SCAN+rVV10 fit to collinear orders' energies, with a classical Monte Carlo", "program": "The DFT code and UppASD 6.0.2", "known_error": "On insulators in our tests, it came within a quarter of the measured ordering temperature for 8 of 17, and was mostly too high."}, "notes": ["These values belong to the calculated collinear order, which may well not be the real one, and another order would have others.", "The couplings are from the energies of collinear orders, with the relaxed crystal held. 15 runs were made, in cells of up to 72 atoms. The k-meshes have 36 to 144 points.", "The Curie–Weiss temperature is much rougher than an ordering temperature, and can have the wrong sign where couplings compete.", "A coupling's neighbours are the number of such pairs that an atom of its first site has, on average.", "With the same couplings, quantum spins S would have mean-field and Curie–Weiss temperatures (S + 1)/S times as large as these classical ones.", "The remaining notes are on the crystal's structure and ground state.", "Without a U, the gap in r²SCAN+rVV10 of a compound with moments on an open d shell can be several times too narrow.", "r²SCAN+rVV10 can choose the wrong magnetic order, or give one to a crystal that really has none."], "caution": "Some of these results are doubtful; see the notes after them.", "structure": {"cell": {"a": 3.944, "b": 17.7, "c": 12.508}, "sites": [["Ba", "4a", 0, 0.1211, 0], ["Ba", "4a", 0, 0.1352, 0.3802], ["Ga", "4a", 0, 0.4374, 0.2514], ["Ti", "4a", 0, 0.2118, 0.6675], ["S", "4a", 0, 0.0555, 0.6495], ["S", "4a", 0, 0.294, 0.0446], ["S", "4a", 0, 0.3122, 0.3061], ["S", "4a", 0, 0.343, 0.6859], ["S", "4a", 0, 0.5005, 0.4048]], "relaxed_in": "r²SCAN+rVV10", "starting_structure": "a calculated one from the Alexandria database"}, "values": {"neel_temperature_K": 6.8, "mean_field_temperature_K": 42, "curie_weiss_temperature_K": 30, "model_keeps_the_order": true, "magnon_bandwidth_meV": 53, "mean_spins_with_what_they_induce_μB": {"Ti": 1.0}, "chief_couplings": [{"pair": "Ti–Ti", "distance_Å": 3.94, "neighbours": 2, "spins": "parallel", "J_meV": 6.17}, {"pair": "Ti–Ti", "distance_Å": 6.7, "neighbours": 4, "spins": "opposed", "J_meV": -0.4}, {"pair": "Ti–Ti", "distance_Å": 7.89, "neighbours": 2, "spins": "parallel", "J_meV": -1.49}]}, "ground_state": {"method": "r²SCAN+rVV10", "program": "dft", "energy_above_hull_meV_per_atom": 46, "magnetic_order": "antiferromagnetic"}, "notes_on_the_results": {"notes": ["They are fitted to E = −Σ J e·e over pairs of unit vectors, so a positive J favours parallel spins. There are 4 couplings, out to 9.1 Å, which take in those of longer bonds. Of the couplings, 1 is too small to tell from none, and taken as none. The fit misses the energies by 0.03 meV per spin, where those energies span 13 meV per spin.", "All of one atom's couplings add up to: Ti +11.0 meV. In such a sum each counts as positive where it favours this order. In the model, parallel spins lie 1.6 meV per spin above this order, with the structure held.", "In the model this order is stable against every small turn, so no spiral, canting or other order lies lower.", "In one direction its order has next to no stiffness, since its layers or chains are hardly coupled or since couplings cancel, and a lone layer or chain of such spins never quite orders. So the Monte Carlo's figure is only an estimate: the temperature at which the order spreads across the finite sample that was simulated, or across one of its layers. Whether and where the real crystal orders would depend on its anisotropy and on quantum fluctuations, which are left out.", "The magnons are from linear spin-wave theory without anisotropy, and long waves travel at 3.0 km/s in the fastest direction. The long waves' speed in the slowest direction couldn't be settled. But the long waves depend too much on distant couplings for that to be given as a value."]}, "run_times": {"this_property": ["r²SCAN+rVV10 single point, 6 runs (spin-polarised): from 2.4 min (18 atoms, 144 k-points) to 4.9 min (36 atoms, 80 k-points) on 4 vCPUs (Intel Xeon), summing to 21 min.", "r²SCAN+rVV10 single point, 9 runs (spin-polarised): from 75 s (36 atoms, 72 k-points) to 13 min (54 atoms, 48 k-points) on 16 vCPUs (Intel Xeon), summing to 42 min.", "UppASD, classical Heisenberg Monte Carlo temperature scan with the model's ground state and spin waves, 2 runs (2 spins and 8 couplings per cell, supercells of some thousands of spins): 34 s to 2.0 min each on 16 vCPUs (AMD EPYC).", "Together these used 13 vCPU-hours."]}}